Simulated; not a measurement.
{"formula": "Ca3Ga4Ge4", "space_group": "C2/m", "property": "plasma frequency and Fermi velocity", "method": {"name": "r²SCAN", "program": "The DFT code and BoltzTraP2 26.3.1", "known_error": "In our tests on 28 metals, its plasma frequencies missed the measured ones by 13% in the median and were mostly too high, most of all in the magnets Fe and FeSn, at 1.7 and 2.6 times the measured."}, "notes": ["BoltzTraP2 interpolated the bands from 1322 irreducible k-points. The sums over the Fermi surface are at 300 K, without spin–orbit coupling. The plasma frequency is Drude's, unscreened. All electrons are taken to have one mean free path λ, which isn't calculated. Correlations that make electrons heavier are left out."], "structure": {"cell": {"a": 24.834, "b": 4.159, "c": 4.718, "beta": 98.86}, "sites": [["Ca", "2a", 0, 0, 0], ["Ca", "4i", 0.3578, 0, 0.8814], ["Ga", "4i", 0.0941, 0, 0.4962], ["Ga", "4i", 0.2461, 0, 0.2555], ["Ge", "4i", 0.1931, 0, 0.7048], ["Ge", "4i", 0.4523, 0, 0.3705]], "relaxed_in": "r²SCAN", "starting_structure": "a calculated one from the Alexandria database"}, "values": {"plasma_frequency_eV": 3.32, "rms_fermi_velocity_1e5_m_per_s": 5.92, "resistivity_times_mean_free_path_1e-16_ohm_m2": 29.5, "lowest_plasma_frequency_eV": 2.28, "highest_plasma_frequency_eV": 4.24, "resistivity_times_mean_free_path_along_best_axis_1e-16_ohm_m2": 21.3, "resistivity_times_mean_free_path_along_worst_axis_1e-16_ohm_m2": 49.1}, "ground_state": {"method": "r²SCAN", "program": "dft", "energy_above_hull_meV_per_atom": 85, "magnetic_order": "none"}, "notes_on_the_results": {"notes": ["The plasma frequency is 4.24 eV normal to the ab plane, 3.14 along b and 2.28 along a, with a root mean square of 3.32. On their own k-mesh, these sums have 0.26 states per eV and atom at the Fermi level.", "The resistivity times λ is 21.3 × 10⁻¹⁶ Ω m² at 5° from the normal to the ab plane, 29.0 along b and 49.1 at 5° from a, with a harmonic mean of 29.5.", "The remaining notes are on the crystal's structure and ground state.", "The crystal's relaxation began in space group P-1 with 11 atoms in the primitive cell, and ended within 0.03 Å of the higher symmetry of space group C2/m."]}, "run_times": {"this_property": ["r²SCAN single point with band energies, 5 runs (11 atoms, 210 k-points): from 13 s (bands at 169 k-points) to 73 s (bands at 320 k-points) on 16 vCPUs, summing to 2.9 min.", "BoltzTraP2, band interpolation and Boltzmann transport, 3 runs (11 atoms, 5 bands): from 4 s (169 irreducible k-points) to 9 s (1,322 irreducible k-points) on 4 vCPUs (AMD EPYC), summing to 18 s.", "Together these used 48 vCPU-minutes."]}}